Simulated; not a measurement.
{"formula": "Pb2Cu(PO4)2", "space_group": "C2/m", "property": "magnetic ground state among collinear orders", "method": {"name": "r²SCAN+U (U = 3 eV on Cu)", "program": "dft", "known_error": "It can choose the wrong order, or give one to a crystal that really has none, and on three antiferromagnets of divalent Cu in our tests, r²SCAN with a U made the strongest coupling 1.3 to 1.9 times the measured one. Its competing phases and elements may have used any of our builds. Put on one zero, their energies agreed within 0.13 meV per atom in nine of ten, but about one magnetic run in fifty ended in another state."}, "notes": ["The moments are spins alone, and a site's is that within a sphere whose radius is about 0.4 of its atom's shortest bond.", "A label such as O3 counts that element's sites, in the structure's order.", "The values with spin–orbit coupling rest on a further run, with no atom moved and the spins started along c. All the others leave it out.", "In our tests on ten oxides and oxychlorides of divalent Cu, the gap in r²SCAN with a U missed measured ones by 0.4 eV on average, and was from 1.0 too narrow to 0.4 too wide.", "Where Cu is beyond divalent, the gap and the moments can be false: r²SCAN with a U gave both to LaCuO₃, whose films are paramagnetic metals (Wang et al., arXiv:2504.07369, 2025)."], "caution": "Some of these results are doubtful; see the notes after them.", "structure": {"cell": {"a": 11.627, "b": 5.118, "c": 6.676, "beta": 105.47}, "sites": [["Pb", "4i", 0.334, 0, 0.2883], ["Cu", "2a", 0, 0, 0], ["P", "4i", 0.3583, 0, 0.7956], ["O", "4i", 0.2305, 0, 0.6531], ["O", "4i", 0.4484, 0, 0.6647], ["O", "8j", 0.1261, 0.2566, 0.0601]], "relaxed_in": "r²SCAN+U (U = 3 eV on Cu)", "starting_structure": "a calculated one, made by putting other elements into a structure from the Materials Project or the Crystallography Open Database and relaxing it with the learned potential PET-OMat"}, "values": {"magnetic_order": "antiferromagnetic", "kind_of_order_is_decided_in_this_method": true, "net_moment_μB_per_formula_unit": 0.0, "site_moments_μB": {"Cu": [0.72, -0.72], "O3": [0.05, -0.05]}, "with_spin_orbit": {"sizes_of_spin_moments_μB": {"Cu": 0.72}}, "without_it_on_the_same_k_points": {"sizes_of_spin_moments_μB": {"Cu": 0.72}}, "list_of_orders": [{"order": "the ground state's order (spins opposed in all of the Cu–Cu pairs at 5.12 Å, half at 6.35 Å and all at 6.68 Å)", "energy_meV_per_magnetic_atom": -11.6}, {"order": "spins opposed in all of the Cu–Cu pairs at 5.12 Å, half at 6.35 Å and none at 6.68 Å", "energy_meV_per_magnetic_atom": -11.6}, {"order": "spins opposed in none of the Cu–Cu pairs at 5.12 Å, all at 6.35 Å and none at 6.68 Å", "energy_meV_per_magnetic_atom": -0.1}, {"order": "spins opposed in none of the Cu–Cu pairs at 5.12 Å, all at 6.35 Å and all at 6.68 Å", "energy_meV_per_magnetic_atom": -0.1}, {"order": "parallel spins", "energy_meV_per_magnetic_atom": 0}]}, "ground_state": {"method": "r²SCAN+U", "program": "dft", "energy_above_hull_meV_per_atom": 5}, "notes_on_the_results": {"notes": ["By their coarse meshes of k-points, the list's energies can be several meV off.", "Spins are opposed in all of the Cu–Cu pairs at 5.12 Å and in half at 6.35 Å. The spins form alternating (1 1 −1) layers, 4.0 Å apart.", "This is the lowest state found from seven collinear starts. The list's distances and energies, per Cu, are from rougher runs with fewer k-points, on the structure relaxed from parallel spins. With the two compared states relaxed and with the full k-points, this state lies 11.6 meV per Cu below parallel spins. The list leaves out further states, from 0.0 up.", "The electrons with a U may settle in several states, and this is the lowest that a search found in this cell."]}}